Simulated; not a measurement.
{"step": "Al(CH3CH(CH2)CH3)3* + RhCl3* → Al(CH3CH(CH2)CH3)3Cl* + RhCl2*", "abbreviations": {"CH3CH(CH2)CH3": "isobutyl, C4H9"}, "face": "RhAl(110)", "about": "Part of a network of reactions for the thermal atomic layer deposition of RhAl on itself. The slab was cut from the crystal at rev-vdW-DF2's lattice (a = 2.990 Å), and is 6.4 Å thick, with its lowest 50% of atoms held and Al and Rh outermost. In rev-vdW-DF2 it had the lowest surface energy of 8 endings of 5 low-index faces that aren't polar, each in its smallest cell, at chemical potentials midway between those of the film's equilibria with its two neighbouring solids. In rev-vdW-DF2's tests of this slab with Cl, CO and an adatom, a finer k-mesh than the energies' moved an energy of adsorption by up to 0.04 eV (2.3%), a wider cell (where the site was the same) by 0.009 eV (0.5%), and more held layers by 0.06 eV (3.7%), where the percentages are of those energies' mean size.", "method": "Plane-wave PAW DFT in our DFT code. rev-vdW-DF2 made the structures and vibrations, from starts that learned potentials proposed, and r²SCAN+rVV10, optB88-vdW and RPBE are single points on those structures. optB88-vdW is close kin to rev-vdW-DF2, so their agreement shows little, and RPBE has no dispersion, so it binds large fragments too weakly. A star marks what is adsorbed. Each fragment is alone in its cell on a clean face, where a film that grows is crowded and rough. Energies are electronic, with no zero-point energy unless they say so. The slab is Al56Rh56, with its lowest 56 atoms held, in a cell of 1.77 nm² by 25 Å, with a dipole correction. Its k-mesh is 2×2 shifted for structures and 2×2 shifted for energies, which are extrapolated from a Gaussian smearing of 0.2 eV. Each energy had a search for lower electronic states. rev-vdW-DF2's also tested for a magnet, and the other methods have spin only where it found one. Reactants and products are each at their lowest found, and apart, from runs that aren't among those timed here. For a metal complex that any cycle doses, a whole silane, H2, O2, O3 and N2O, that is only among the forms in which it lands from the gas.", "search": "The learned potential PET-MAD began 36 scans and 80 guesses with the bonds half made, and refined the lowest.", "known_errors": ["Against 9 binding energies of H, O and small molecules on Ru, Rh and Ir, derived from measurements, the mean absolute error was 0.33 eV (29% of the mean size) in rev-vdW-DF2, 0.49 (43%) in r²SCAN+rVV10, 0.33 (29%) in optB88-vdW and 0.29 (25%) in RPBE. In rev-vdW-DF2, all of them were too strong. RPBE's error is mostly that of NH₃ and two alkanes, which it binds too weakly or not at all. In rev-vdW-DF2, 7 differences between them of over 0.2 eV (0.61 on average) were 25% off, and 100% had the right sign. So rev-vdW-DF2 missed our pass mark (0.2 eV and 25%, with differences under 50% off and 85% right in sign). Trends between faces are barely tested. No measured case had a halogen, a precursor or a large ligand, or was on Mo or a compound.", "In all 26 whole reactions that were checked against tabulated enthalpies (of metal halides, carbonyls and RuO₄), all four methods put the way from the gaseous precursor to the film too far uphill, by a mean 1.6 to 1.9 eV a molecule (47% to 57% of the mean size). Their spread doesn't show this error, and how it's shared among the steps is unknown.", "A random 162 steps were searched again on PET-MAD alone, about three times as hard and from another seed. In rev-vdW-DF2 its top was over 0.1 eV lower (about 14% of a typical barrier) in 24, and that much higher in 11. Only 10 of the lower ones were converged saddles that lead to the products, and those were at most 0.5 eV lower.", "As a test of the program alone, VASP made r²SCAN+rVV10 single points on the same structures for 1099 steps of smaller fragments without spin. Its barriers differed from our DFT code's by a mean 0.004 eV (0.6% of their mean size), and by at most 0.03."], "outcome": "Its barrier is unknown, which doesn't show that the step is slow. The search with the potential found no path from these reactants to these products.", "reaction_energy_eV": {"rev-vdW-DF2": -0.55, "r²SCAN+rVV10": -0.45, "optB88-vdW": -0.67, "RPBE": -0.98, "range": "0.53 eV, 80% of their mean size (0.22 eV without RPBE)", "signs": "agree"}, "notes": ["Whatever has over nine atoms other than H is in a wider cell than the rest. Each energy is taken against its own cell's clean slab."], "run_times": ["a search for a fragment's poses with the learned potential PET-MAD (152 atoms): 2,485 s on 16 vCPUs (Intel Xeon).", "a search for a step's saddles with the learned potential PET-MAD (156 atoms): 3,110 s on 16 vCPUs (AMD EPYC)."]}